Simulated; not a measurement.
{"formula": "BiBO3", "space_group": "Pna2_1", "property": "spin–orbit splittings at the band edges", "method": {"name": "r²SCAN with spin–orbit coupling", "program": "dft", "known_error": "In our tests on 11 semiconductors with no atom heavier than tellurium, r²SCAN's split-off energies were typically 5% under the measured ones (in Carrier and Wei, arXiv:cond-mat/0403409), while its gaps are usually too narrow, and its spin splittings have had only one test against measurement (Sakano et al., arXiv:1205.3005)."}, "notes": ["The bands, and so the gap, were made self-consistent with spin–orbit coupling, with no atom moved.", "Coordinates of k are in the reciprocal axes of the conventional cell.", "The remaining notes are on the crystal's structure and ground state.", "With spin–orbit coupling a gap in r²SCAN is usually too narrow, so it needn't be nearer the real one than the gap without."], "caution": "The crystal's structure or ground state is in some doubt; see the notes after the results.", "structure": {"cell": {"a": 6.281, "b": 5.394, "c": 7.496}, "sites": [["Bi", "4a", 0.1557, 0.0612, 0], ["B", "4a", 0.1199, 0.5655, 0.1742], ["O", "4a", 0.0196, 0.414, 0.5362], ["O", "4a", 0.1507, 0.7607, 0.2919], ["O", "4a", 0.2529, 0.3624, 0.1916]], "relaxed_in": "r²SCAN", "starting_structure": "a calculated one from the Alexandria database"}, "values": {"r²SCAN_gap_without_the_coupling_eV": 4.08, "r²SCAN_gap_with_the_coupling_eV": 3.08, "valence_top_at": "near k = (0.42, 0, 0)", "conduction_bottom_at": "near k = (0, 0.17, 0)", "valence_spin_splitting_meV": 11, "conduction_spin_splitting_meV": 600, "conduction_spin_splitting_coefficient_α_eV_Å": 1.8}, "ground_state": {"method": "r²SCAN", "program": "dft", "energy_above_hull_meV_per_atom": 45, "magnetic_order": "none"}, "notes_on_the_results": {"notes": ["Without the coupling, neither edge is a threefold level that lies clear of the other bands, so no split-off energy is given.", "Spins at the valence edge: the band's two branches lie 11 meV apart. The edge lies 0.083 Å⁻¹ from the zone-boundary point k = (0.5, 0, 0), where time reversal makes them meet, and 11 meV higher than the band there. The mean of the two branches is higher at the edge too, and without the coupling the edge already lies 0.10 Å⁻¹ from that point. So it has been moved by something besides the splitting, and no linear coefficient describes it. Close to that point the band's branches part by 2αk, with α of 0.25 eV Å along [1 0 0], 0.10 along [0 0 1], and next to nothing at right angles to both, which doesn't count as the edge's.", "Spins at the conduction edge: the next level's spin isn't opposed to the edge's. The edge and the nearest level with an opposed spin lie 599 meV apart. The edge lies 0.194 Å⁻¹ from Γ, where time reversal makes them meet, and 186 meV lower than the band there. Near Γ they part by 2αk, with a linear coefficient α of 1.79 eV Å along [0 1 0], 0.27 along [1 0 0], and next to nothing at right angles to both. The spins keep mostly to one axis, along [1 0 0]. Their component along it makes up 99% of their squared length, with each direction of k weighted by its splitting squared. Rashba's pattern makes up 38% of the spins' squared length, with the same weights.", "The remaining notes are on the crystal's structure and ground state.", "Another structure of this formula, a measured one (COD 7209481) in space group P2_1/c, lies 45 meV per atom below the crystal.", "Without spin–orbit coupling, a wide gap in r²SCAN of an oxide of Bi is typically within about 10% of the measured edge of absorption."]}, "run_times": {"this_property": ["r²SCAN+SOC single point with band energies (20 atoms, 36 k-points, with a search for the band edges over many further k-points): 49 s on 16 vCPUs (AMD EPYC)."]}}